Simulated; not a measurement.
{"series": "A molecule breaks one of a surface atom's bonds (the etchant: HF; the proton's relay: none; the surface: amorphous SiO₂ with 4.1 F per nm²; the site: 1; the atom's end groups at first: F; the kind of bond: one to the solid; the earlier steps' gas: HF)", "what_changes": "the number of earlier steps on that atom", "about": "These values are gathered from the members' own records, and the series may have further members that aren't given here. A pair of members is compared in the methods that have both. The methods disagree on it if two put it in opposite orders, each by more than any stated margin, and it's otherwise too close to tell if one is within that margin. Signs are counted likewise. A percentage is null where the mean size is within the margin. Agreement between methods doesn't show that they're right.", "quantities": [{"quantity": "the barrier from the lowest earlier minimum on the surface to the saddle, in eV", "methods_and_checks": ["Plane-wave PAW DFT on slabs in VASP 6.6.1, with no zero-point terms. A learned potential proposed the structures, r²SCAN+rVV10 converged them, and any other method is a single point on those. Where 17 saddles from the same search were set against experiments, mostly for small molecules on silicon and metals, r²SCAN+rVV10's energy from the gas was off by 0.38 eV on average (70% of their mean size), and too low in 16. Against seven measured activation energies of eliminations from silanes, halodisilanes and germanes in the gas, r²SCAN+rVV10 with zero-point terms was off by 0.18 eV on average (8%), and missed our mark on the changes between like reactions (0.28 eV off, or about 100% of their mean size). On those molecules ωB97M-V (7%) and CCSD(T) (5%) met our marks. The highest step of one atom's removal didn't predict the measured activation energies of eight whole etches of Si and SiO₂, and missed our mark. Three of those, all by halogens or their atoms, had a stage for which no path to a stable product was found, and the other five were off by 0.8 eV on average (about 80%). These checks, and any counts of repeated searches, are from calculations in our DFT code, another code. The quickest 26 of 28 steps that were searched afresh in both codes had the same sort of outcome, though in one a search found only a part of the path. Their r²SCAN+rVV10 barriers and other energies differed by a mean 0.018 eV (under 2%), and by at most 0.05 eV but for two reaction energies (0.13 and 0.28 eV), whose searches probably found different products. The other 2 weren't compared. RPBE has no dispersion term, so can put a state that dispersion binds, as it does a large adsorbed molecule, far too high. The methods' agreement is therefore also counted without it. A value “on a cluster” is a hybrid's on the slab, corrected to the named method on a cluster that is cut from it, and so isn't independent of that hybrid's."], "agreement": {"margin": 0.03, "all methods but CCSD(T) on a cluster and RPBE and ωB97M-V on a cluster": {"on_each_pair's_order": {"agree": 2, "disagree": 0, "too_close_to_tell": 1}}, "all methods": {"on_each_pair's_order": {"agree": 0, "disagree": 2, "too_close_to_tell": 1}}, "HSE06-D3(BJ) against r²SCAN+rVV10": {"on_each_pair's_order": {"agree": 2, "disagree": 0, "too_close_to_tell": 1}, "mean_difference": 0.0967, "mean_absolute_difference_as_percent_of_the_mean_size": 8.5}, "rev-vdW-DF2 against r²SCAN+rVV10": {"on_each_pair's_order": {"agree": 2, "disagree": 0, "too_close_to_tell": 1}, "mean_difference": -0.0333, "mean_absolute_difference_as_percent_of_the_mean_size": 3.5}, "RPBE against r²SCAN+rVV10": {"on_each_pair's_order": {"agree": 0, "disagree": 2, "too_close_to_tell": 1}, "mean_difference": 0.143, "mean_absolute_difference_as_percent_of_the_mean_size": 13.8}, "CCSD(T) on a cluster against r²SCAN+rVV10": {"on_each_pair's_order": {"agree": 1, "disagree": 0}, "mean_difference": 0.205, "mean_absolute_difference_as_percent_of_the_mean_size": 17.7}, "ωB97M-V on a cluster against r²SCAN+rVV10": {"on_each_pair's_order": {"agree": 1, "disagree": 0}, "mean_difference": 0.095, "mean_absolute_difference_as_percent_of_the_mean_size": 8.2}}}, {"quantity": "the largest rise on the whole way from the reactants to the products, any desorption included, in eV", "methods_and_checks": ["Plane-wave PAW DFT on slabs in VASP 6.6.1, with no zero-point terms. A learned potential proposed the structures, r²SCAN+rVV10 converged them, and any other method is a single point on those. Where 17 saddles from the same search were set against experiments, mostly for small molecules on silicon and metals, r²SCAN+rVV10's energy from the gas was off by 0.38 eV on average (70% of their mean size), and too low in 16. Against seven measured activation energies of eliminations from silanes, halodisilanes and germanes in the gas, r²SCAN+rVV10 with zero-point terms was off by 0.18 eV on average (8%), and missed our mark on the changes between like reactions (0.28 eV off, or about 100% of their mean size). On those molecules ωB97M-V (7%) and CCSD(T) (5%) met our marks. The highest step of one atom's removal didn't predict the measured activation energies of eight whole etches of Si and SiO₂, and missed our mark. Three of those, all by halogens or their atoms, had a stage for which no path to a stable product was found, and the other five were off by 0.8 eV on average (about 80%). These checks, and any counts of repeated searches, are from calculations in our DFT code, another code. The quickest 26 of 28 steps that were searched afresh in both codes had the same sort of outcome, though in one a search found only a part of the path. Their r²SCAN+rVV10 barriers and other energies differed by a mean 0.018 eV (under 2%), and by at most 0.05 eV but for two reaction energies (0.13 and 0.28 eV), whose searches probably found different products. The other 2 weren't compared. RPBE has no dispersion term, so can put a state that dispersion binds, as it does a large adsorbed molecule, far too high. The methods' agreement is therefore also counted without it. A value “on a cluster” is a hybrid's on the slab, corrected to the named method on a cluster that is cut from it, and so isn't independent of that hybrid's."], "agreement": {"margin": 0.03, "all methods but CCSD(T) on a cluster and RPBE and ωB97M-V on a cluster": {"on_each_pair's_order": {"agree": 2, "disagree": 0, "too_close_to_tell": 1}}, "all methods": {"on_each_pair's_order": {"agree": 0, "disagree": 3}}, "HSE06-D3(BJ) against r²SCAN+rVV10": {"on_each_pair's_order": {"agree": 2, "disagree": 0, "too_close_to_tell": 1}, "mean_difference": 0.0967, "mean_absolute_difference_as_percent_of_the_mean_size": 8.5}, "rev-vdW-DF2 against r²SCAN+rVV10": {"on_each_pair's_order": {"agree": 2, "disagree": 0, "too_close_to_tell": 1}, "mean_difference": -0.0333, "mean_absolute_difference_as_percent_of_the_mean_size": 3.5}, "RPBE against r²SCAN+rVV10": {"on_each_pair's_order": {"agree": 0, "disagree": 2, "too_close_to_tell": 1}, "mean_difference": 0.207, "mean_absolute_difference_as_percent_of_the_mean_size": 18.2}, "CCSD(T) on a cluster against r²SCAN+rVV10": {"on_each_pair's_order": {"agree": 1, "disagree": 0}, "mean_difference": 0.205, "mean_absolute_difference_as_percent_of_the_mean_size": 17.7}, "ωB97M-V on a cluster against r²SCAN+rVV10": {"on_each_pair's_order": {"agree": 1, "disagree": 0}, "mean_difference": 0.095, "mean_absolute_difference_as_percent_of_the_mean_size": 8.2}}}, {"quantity": "the saddle's energy from the gas, in eV", "methods_and_checks": ["Plane-wave PAW DFT on slabs in VASP 6.6.1, with no zero-point terms. A learned potential proposed the structures, r²SCAN+rVV10 converged them, and any other method is a single point on those. Where 17 saddles from the same search were set against experiments, mostly for small molecules on silicon and metals, r²SCAN+rVV10's energy from the gas was off by 0.38 eV on average (70% of their mean size), and too low in 16. Against seven measured activation energies of eliminations from silanes, halodisilanes and germanes in the gas, r²SCAN+rVV10 with zero-point terms was off by 0.18 eV on average (8%), and missed our mark on the changes between like reactions (0.28 eV off, or about 100% of their mean size). On those molecules ωB97M-V (7%) and CCSD(T) (5%) met our marks. The highest step of one atom's removal didn't predict the measured activation energies of eight whole etches of Si and SiO₂, and missed our mark. Three of those, all by halogens or their atoms, had a stage for which no path to a stable product was found, and the other five were off by 0.8 eV on average (about 80%). These checks, and any counts of repeated searches, are from calculations in our DFT code, another code. The quickest 26 of 28 steps that were searched afresh in both codes had the same sort of outcome, though in one a search found only a part of the path. Their r²SCAN+rVV10 barriers and other energies differed by a mean 0.018 eV (under 2%), and by at most 0.05 eV but for two reaction energies (0.13 and 0.28 eV), whose searches probably found different products. The other 2 weren't compared. RPBE has no dispersion term, so can put a state that dispersion binds, as it does a large adsorbed molecule, far too high. The methods' agreement is therefore also counted without it. A value “on a cluster” is a hybrid's on the slab, corrected to the named method on a cluster that is cut from it, and so isn't independent of that hybrid's."], "agreement": {"margin": 0.03, "all methods but CCSD(T) on a cluster and RPBE and ωB97M-V on a cluster": {"on_each_pair's_order": {"agree": 3, "disagree": 0}}, "all methods": {"on_each_pair's_order": {"agree": 1, "disagree": 2}}, "HSE06-D3(BJ) against r²SCAN+rVV10": {"on_each_pair's_order": {"agree": 3, "disagree": 0}, "mean_difference": 0.197, "mean_absolute_difference_as_percent_of_the_mean_size": 27.6}, "rev-vdW-DF2 against r²SCAN+rVV10": {"on_each_pair's_order": {"agree": 3, "disagree": 0}, "mean_difference": 0.06, "mean_absolute_difference_as_percent_of_the_mean_size": 9.3}, "CCSD(T) on a cluster against r²SCAN+rVV10": {"on_each_pair's_order": {"agree": 3, "disagree": 0}, "mean_difference": 0.337, "mean_absolute_difference_as_percent_of_the_mean_size": 47.2}, "RPBE against r²SCAN+rVV10": {"on_each_pair's_order": {"agree": 1, "disagree": 2}, "mean_difference": 0.613, "mean_absolute_difference_as_percent_of_the_mean_size": 86.0}, "ωB97M-V on a cluster against r²SCAN+rVV10": {"on_each_pair's_order": {"agree": 3, "disagree": 0}, "mean_difference": 0.197, "mean_absolute_difference_as_percent_of_the_mean_size": 27.6}}}, {"quantity": "the adsorption energy, in eV"}, {"quantity": "the reaction energy, in eV", "methods_and_checks": ["Plane-wave PAW DFT on slabs in VASP 6.6.1, with no zero-point terms. A learned potential proposed the structures, r²SCAN+rVV10 converged them, and any other method is a single point on those. Where 17 saddles from the same search were set against experiments, mostly for small molecules on silicon and metals, r²SCAN+rVV10's energy from the gas was off by 0.38 eV on average (70% of their mean size), and too low in 16. Against seven measured activation energies of eliminations from silanes, halodisilanes and germanes in the gas, r²SCAN+rVV10 with zero-point terms was off by 0.18 eV on average (8%), and missed our mark on the changes between like reactions (0.28 eV off, or about 100% of their mean size). On those molecules ωB97M-V (7%) and CCSD(T) (5%) met our marks. The highest step of one atom's removal didn't predict the measured activation energies of eight whole etches of Si and SiO₂, and missed our mark. Three of those, all by halogens or their atoms, had a stage for which no path to a stable product was found, and the other five were off by 0.8 eV on average (about 80%). These checks, and any counts of repeated searches, are from calculations in our DFT code, another code. The quickest 26 of 28 steps that were searched afresh in both codes had the same sort of outcome, though in one a search found only a part of the path. Their r²SCAN+rVV10 barriers and other energies differed by a mean 0.018 eV (under 2%), and by at most 0.05 eV but for two reaction energies (0.13 and 0.28 eV), whose searches probably found different products. The other 2 weren't compared. RPBE has no dispersion term, so can put a state that dispersion binds, as it does a large adsorbed molecule, far too high. The methods' agreement is therefore also counted without it. A value “on a cluster” is a hybrid's on the slab, corrected to the named method on a cluster that is cut from it, and so isn't independent of that hybrid's."], "agreement": {"margin": 0.03, "all methods but RPBE and CCSD(T) on a cluster and ωB97M-V on a cluster": {"on_each_pair's_order": {"agree": 3, "disagree": 0}}, "all methods": {"on_each_pair's_order": {"agree": 2, "disagree": 1}}, "HSE06-D3(BJ) against r²SCAN+rVV10": {"on_each_pair's_order": {"agree": 3, "disagree": 0}, "mean_difference": 0.0633, "mean_absolute_difference_as_percent_of_the_mean_size": 10.0}, "rev-vdW-DF2 against r²SCAN+rVV10": {"on_each_pair's_order": {"agree": 3, "disagree": 0}, "mean_difference": 0.03, "mean_absolute_difference_as_percent_of_the_mean_size": 10.0}, "RPBE against r²SCAN+rVV10": {"on_each_pair's_order": {"agree": 2, "disagree": 1}, "mean_difference": -0.0233, "mean_absolute_difference_as_percent_of_the_mean_size": 51.0}}}]}